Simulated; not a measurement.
{"formula": "Ba3V2O8", "space_group": "R-3m", "property": "the gap and the moments in HISS, a hybrid with two range separations", "method": {"name": "a middle-range hybrid, starting from the crystal as relaxed in r²SCAN", "program": "dft", "run_in": "HISS", "in_general": "HISS has exact exchange only at middle range (Lucero et al., 2012). Spin–orbit coupling and zero-point motion are left out. Allowing for those, in our tests it usually beat HSE06 in main-group semiconductors above 1.5 eV (tetrahedral ones mostly within 0.3), copper and silver halides, and wide-gap ionic crystals, though there it stays too narrow. Narrower gaps were too wide, and transition-metal oxides' by up to 3 eV. The DFT code gives the levels and the moments, and our own scripts find the band edges among them.", "caveats": ["The authors of HISS fitted its three parameters partly to the band gaps of a small set of solids, and this crystal may have been among them."]}, "notes": ["The DFT code calculated the crystal as relaxed in r²SCAN, with no atom moved, in HISS, which has exact exchange only at middle range, on PBE: at most 36%, where two electrons are 0.8 Å apart, and none where they meet or are far apart."], "structure": {"cell": {"a": 5.79, "c": 21.344}, "sites": [["Ba", "3a", 0, 0, 0], ["Ba", "6c", 0, 0, 0.2051], ["V", "6c", 0, 0, 0.4072], ["O", "6c", 0, 0, 0.3276], ["O", "18h", 0.161, 0.839, 0.5657]], "relaxed_in": "r²SCAN", "starting_structure": "a measured one from the Crystallography Open Database"}, "values": {"band_gap_by_HISS_in_eV": 6.12, "excess_of_the_least_direct_gap_over_the_band_gap_by_HISS_in_eV": 0.16}, "notes_on_the_results": {"notes": ["Band gap (HISS): 6.12 eV, indirect, from the zone-boundary point k = (0, 0, 1.5) to the zone-boundary point k = (0.5, 0, 0.5). The least direct gap is 6.28 eV, at the zone-boundary point k = (0.5, 0, 0.5). r²SCAN's own gap is 4.19 eV, and its least direct gap is 4.35 eV. Here k is in the reciprocal axes of the conventional cell."]}, "run_times": {"this_calculation": ["HISS single point with band energies (13 atoms, 25 k-points, bands at 4 k-points): 37 s on 16 vCPUs (Intel Xeon)."]}}